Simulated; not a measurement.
{"formula": "BiSbTe3", "space_group": "R3m", "property": "point defect", "of": {"defect": "Pb on Bi's site"}, "method": {"name": "HSE06 supercell at one k-point, with the atoms held where r²SCAN+rVV10 left them after a search in PBEsol, and corrected for its size", "program": "VASP 6.6.1, with our DFT code for the band gap and the permittivities, and pydefect 0.10.1 for the correction", "known_error": "Only two deep acceptors' levels were checked, which were 0.06 and 0.13 eV deeper than measured."}, "notes": ["Spin–orbit coupling is left out, and could move a level in the 6p shell of Pb by half an eV or more, though hardly one in its 6s shell.", "Only the nearest neighbours are listed, so longer bonds may be left out.", "A shallow level's depth isn't the hybrid's own, since the model takes its mass and permittivity from the study in r²SCAN.", "The remaining notes are on the crystal's structure and ground state.", "Without spin–orbit coupling, the gap in r²SCAN+rVV10 of a compound of Pb, Bi or Po can be far wider than the real one, as it is in PbTe and Bi₂Te₃.", "With spin–orbit coupling a gap in r²SCAN+rVV10 is usually too narrow, so it needn't be nearer the real one than the gap without."], "caution": "Some of these results are doubtful; see the notes after them.", "values": {"host_band_gap_eV": 0.64, "stable_charges": [0, -1], "transition_levels": [{"charges": "0/-1", "above_valence_band_eV": 0.0, "below_conduction_band_eV": 0.64, "kind": "shallow acceptor"}]}, "structure": {"cell": {"a": 4.338, "c": 31.251}, "sites": [["Bi", "3a", 0, 0, 0], ["Sb", "3a", 0, 0, 0.2046], ["Te", "3a", 0, 0, 0.3893], ["Te", "3a", 0, 0, 0.6006], ["Te", "3a", 0, 0, 0.8181]], "relaxed_in": "r²SCAN+rVV10", "starting_structure": "a calculated one from the Materials Project"}, "ground_state": {"method": "r²SCAN+rVV10", "program": "our DFT code", "energy_above_hull_meV_per_atom": 2, "magnetic_order": "none"}, "notes_on_the_results": {"notes": ["Charges from +1 to −1 were calculated, in a supercell of 50 atoms whose images lie 11.5 Å apart. There, at one mean-value k-point, away from Γ, VASP relaxed six defect structures with PBEsol, and then, with r²SCAN+rVV10, the best at each charge that the defect held. A relaxation stops, often at its first step in the second functional, once it is predicted to gain under 4 meV more in the first or 8 meV in the second, and that gain is counted. One that runs out of steps may have up to 50 meV left. The size correction (after Kumagai and Oba) uses a static permittivity of 23 to 150 by axis, from our DFT code's perturbation theory with r²SCAN. That functional gives this crystal a direct gap of only 0.51 eV, so the permittivity is a rough one, from a coarse k-mesh that avoids the points of high symmetry.", "VASP then ran HSE06 on two of the defect's structures and on the perfect cell, with the atoms held. Those are the states that were stable in r²SCAN or might become so, and the hybrid hasn't tested any other charge. The valence-band top is the perfect cell's highest level, moved by r²SCAN's step from its k-point to the true top, and the gap of 0.6 eV is HSE06's by our DFT code. Spin–orbit coupling is left out, and may narrow that gap by up to about 1 eV.", "As the Fermi level rises through the gap, the defect's charge goes from 0 to −1. (0/−1) is shallow: no deeper state of its hole was found, and a hydrogen-like model with a calculated band mass of 0.19 free-electron masses binds it by under 0.01 eV. No positive state was found to be stable in the gap.", "Counting from the valence-band top, the study from r²SCAN+rVV10's energies, in the same gap, has (0/−1) shallow, under 0.01 eV from the valence-band top by a hydrogen-like model.", "At a charge of −1, it has 6 Te at 3.10 to 3.31 Å, where Bi had 6 Te at 3.05 to 3.25 Å.", "In HSE06 some of the charge is in a band at a charge of 0, so that state is left out.", "These further numbers aren't settled. A state at a charge of 0 isn't counted, since some of the charge is in a band. If it is counted, then by HSE06's own states, at 0 and −1, (0/−1) lies 0.06 eV inside the valence band. The energy of so spread a hole depends on the cell. At its one k-point, the perfect crystal's highest filled level lies 0.15 eV below the valence-band top, and the hole gains up to 0.08 eV by exchange with itself."]}, "run_times": {"this_property": ["Our DFT code, r²SCAN single point, 2 runs (5 atoms): 9 s (64 k-points) and 10 s (338 k-points) on 4 vCPUs.", "Our DFT code, r²SCAN single point with band energies, 4 runs (5 atoms): from 8 s (144 k-points, bands at 14 k-points) to 15 s (144 k-points, bands at 88 k-points) on 4 vCPUs, summing to 39 s.", "Our DFT code, HSE06 single point with band energies (5 atoms, 100 k-points, bands at 9 k-points): 97 s on 16 vCPUs (AMD EPYC).", "Our DFT code, r²SCAN DFPT permittivity and Born charges with their ground state (5 atoms, 50 k-points): 2.5 min on 4 vCPUs (AMD EPYC).", "Our DFT code, r²SCAN DFPT Γ-point phonons with their ground state (5 atoms, 50 k-points): 6.8 min on 4 vCPUs (Intel Xeon 6975P-C).", "pydefect, finite-size charge corrections, 6 runs: 2 to 3 s each on 4 vCPUs (Intel Xeon), summing to 16 s.", "Its runs, timed or not, include those on the perfect crystal, and the semilocal search for the defect's structures."]}}